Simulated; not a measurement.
{"formula": "C9H10N6O9Zn", "space_group": "P-1", "property": "relaxed structure and formation energy", "method": {"name": "r²SCAN+rVV10", "program": "dft", "known_error": "On molecular and organic crystals with hydrogen in our tests, none with a Hubbard U, it put 14 formation energies 0.1 eV per atom below their measured enthalpies, and made volumes 5% too small, on average. Its competing phases and elements may have used any of our builds. Put on one zero, their energies agreed within 0.13 meV per atom in nine of ten, but about one magnetic run in fifty ended in another state."}, "notes": ["The hull is built from a list of measured and predicted phases of these elements, in the same method. Most of those were relaxed by a learned potential and then loosely by DFT, which in a few left the potential's cell as it was.", "The formation energy leaves out zero-point energy, which matters with so much hydrogen.", "The cohesive energy is relative to free atoms, and not to free molecules.", "An organic compound can lie far above the hull and still keep, since its bonds change only over high barriers.", "The groups are judged by their atoms' distances, and leave out bonds to metals.", "A label such as C1 counts that element's sites, in the structure's order.", "The formation energy is relative to hcp Zn, graphite, O₂ molecules, N₂ molecules and H₂ molecules.", "Our list of phases has no other structure of this formula, so none was compared.", "In a crystal of molecules, the gap in r²SCAN+rVV10 was typically 35 to 45% narrower than by G₀W₀ in our tests."], "values": {"formation_energy_eV_per_atom": -0.37, "energy_above_hull_meV_per_atom": 418, "cohesive_energy_eV_per_atom": 4.62, "band_gap_eV": 3.39, "gap_is_direct": false, "least_direct_gap_eV": 3.49, "density_g_per_cm3": 1.99, "volume_Å3_per_atom": 9.8, "magnetic_order": "none", "covalent_groups_of_non_metals_per_formula_unit": {"C9H8N4O2": 1, "NO3": 2, "H2O": 1}, "dimensions_of_bonding": 0, "is_polar": false, "nearest_neighbours_Å": {"O–H": 0.97, "C–H": 1.08, "C–O": 1.23, "O–N": 1.23, "N–N": 1.3, "C–N": 1.33, "Zn–O": 2.03}, "neighbours": {"Zn": "4 O (1 at 2.03, 2 at 2.08 and 1 at 2.49 Å) and 2 N at 2.05 and 2.14 Å [1 more N at 2.68 Å]", "C1, C3 and C4": "1 H at 1.08 Å and 2 C at 1.39 Å (C–C–C 118 to 120°)", "C2 and C8": "1 H at 1.08 Å, 1 N at 1.33 to 1.35 Å and 1 C at 1.38 to 1.39 Å (N–C–C 104 to 122°)", "C5 and C7": "1 N at 1.35 to 1.36 Å and 2 C at 1.38 to 1.45 Å", "C6": "2 O at 1.23 and 1.30 Å (125° apart) and 1 C at 1.51 Å", "C9": "2 H at 1.09 Å (109° apart), 1 N at 1.44 Å and 1 C at 1.51 Å (N–C–C 109°)", "O1 and O6": "1 N at 1.28 Å and 1 Zn at 2.03 to 2.08 Å (N–O–Zn 103 to 115°)", "O2": "1 C at 1.23 Å", "O3, O7 and O8": "1 N at 1.23 to 1.24 Å", "O4": "1 H at 1.02 Å and 1 C at 1.30 Å", "O5": "2 H at 0.97 and 0.98 Å (109° apart) and 1 Zn at 2.08 Å", "O9": "1 N at 1.25 Å and 1 Zn at 2.49 Å (N–O–Zn 84°)", "N1": "2 C at 1.33 and 1.35 Å (119° apart) and 1 Zn at 2.14 Å", "N2 and N6": "3 O at 1.23 to 1.28 Å", "N3": "1 N at 1.30 Å, 1 C at 1.36 Å (N–N–C 111°) and 1 Zn at 2.05 Å", "N4": "2 N at 1.30 and 1.34 Å (106° apart)", "N5": "1 N at 1.34 Å and 2 C at 1.35 and 1.44 Å", "H1, H2, H4, H5, H8, H9 and H10": "1 C at 1.08 to 1.09 Å", "H3": "1 O at 1.02 Å, facing 1 O at 1.52 Å (O–H···O 176°)", "H6 and H7": "1 O at 0.97 to 0.98 Å, facing 1 O at 1.77 to 1.92 Å (O–H···O 158 to 161°)"}, "lowest_mixture_of_other_formulas": [{"formula": "NH4HCO3", "space_group": "Pccn", "share_of_atoms": 0.571, "formation_energy_eV_per_atom": -0.965, "structure_is_from": "the Materials Project"}, {"formula": "C", "share_of_atoms": 0.171}, {"formula": "ZnCO3", "space_group": "R-3c", "share_of_atoms": 0.143, "formation_energy_eV_per_atom": -1.623, "structure_is_from": "the Materials Project"}, {"formula": "N2", "space_group": "P4_2/mnm", "share_of_atoms": 0.114, "formation_energy_eV_per_atom": -0.047, "structure_is_from": "the Materials Project"}], "energy_above_that_mixture_meV_per_atom": 418}, "structure": {"cell": {"a": 7.047, "b": 9.845, "c": 10.649, "alpha": 76.17, "beta": 73.95, "gamma": 80.81}, "sites": [["Zn", "2i", 0.2196, 0.1983, 0.2682], ["C", "2i", 0.0906, 0.3079, 0.8717], ["C", "2i", 0.1084, 0.3119, 0.9973], ["C", "2i", 0.1404, 0.1806, 0.8296], ["C", "2i", 0.2056, 0.0621, 0.9137], ["C", "2i", 0.2205, 0.0757, 0.0375], ["C", "2i", 0.2357, 0.5736, 0.4062], ["C", "2i", 0.2876, 0.9619, 0.1355], ["C", "2i", 0.3423, 0.8197, 0.1445], ["C", "2i", 0.4291, 0.634, 0.3322], ["O", "2i", 0.0544, 0.7015, 0.6694], ["O", "2i", 0.077, 0.6351, 0.3875], ["O", "2i", 0.1585, 0.9067, 0.6362], ["O", "2i", 0.2572, 0.4545, 0.4878], ["O", "2i", 0.2883, 0.156, 0.4525], ["O", "2i", 0.3276, 0.3939, 0.2109], ["O", "2i", 0.3686, 0.7215, 0.6085], ["O", "2i", 0.3823, 0.5385, 0.8999], ["O", "2i", 0.4348, 0.7582, 0.8614], ["N", "2i", 0.1725, 0.1991, 0.0779], ["N", "2i", 0.197, 0.7786, 0.6374], ["N", "2i", 0.3026, 0.9928, 0.2498], ["N", "2i", 0.3627, 0.8813, 0.3278], ["N", "2i", 0.3884, 0.7763, 0.2633], ["N", "2i", 0.5083, 0.367, 0.1478], ["H", "2i", 0.0384, 0.4023, 0.809], ["H", "2i", 0.0731, 0.4074, 0.0359], ["H", "2i", 0.1221, 0.418, 0.5343], ["H", "2i", 0.1279, 0.1737, 0.7322], ["H", "2i", 0.2449, 0.9614, 0.8839], ["H", "2i", 0.4216, 0.1815, 0.4427], ["H", "2i", 0.277, 0.0608, 0.5054], ["H", "2i", 0.3518, 0.7499, 0.0783], ["H", "2i", 0.513, 0.5706, 0.26], ["H", "2i", 0.5159, 0.634, 0.4023]], "relaxed_in": "r²SCAN+rVV10", "before_relaxation": {"source": "a measured one from the Crystallography Open Database", "space_group": "P-1", "cell": {"a": 7.175, "b": 9.939, "c": 11.047, "alpha": 75.27, "beta": 74.09, "gamma": 80.03}, "sites": [["Zn", "2i", 0.2152, 0.1991, 0.2609], ["C", "2i", 0.0937, 0.3026, 0.8718], ["C", "2i", 0.1089, 0.3084, 0.9922], ["C", "2i", 0.1453, 0.1759, 0.8349], ["C", "2i", 0.2105, 0.0594, 0.9183], ["C", "2i", 0.2213, 0.0739, 0.0376], ["C", "2i", 0.2331, 0.5745, 0.4077], ["C", "2i", 0.2876, 0.9603, 0.1354], ["C", "2i", 0.3403, 0.8186, 0.1482], ["C", "2i", 0.4221, 0.6336, 0.3357], ["O", "2i", 0.0556, 0.7029, 0.678], ["O", "2i", 0.0774, 0.6355, 0.3899], ["O", "2i", 0.1423, 0.9105, 0.6364], ["O", "2i", 0.257, 0.4553, 0.4868], ["O", "2i", 0.2871, 0.153, 0.4404], ["O", "2i", 0.3224, 0.3933, 0.2082], ["O", "2i", 0.3594, 0.732, 0.6093], ["O", "2i", 0.3954, 0.5384, 0.8938], ["O", "2i", 0.4467, 0.7538, 0.8661], ["N", "2i", 0.1714, 0.1973, 0.0742], ["N", "2i", 0.1897, 0.784, 0.6401], ["N", "2i", 0.3002, 0.9927, 0.245], ["N", "2i", 0.3578, 0.8811, 0.324], ["N", "2i", 0.3821, 0.7757, 0.2645], ["N", "2i", 0.4984, 0.3685, 0.1472], ["H", "2i", 0.0493, 0.3826, 0.8167], ["H", "2i", 0.0729, 0.3944, 0.0203], ["H", "2i", 0.1329, 0.4238, 0.5289], ["H", "2i", 0.1368, 0.1687, 0.753], ["H", "2i", 0.2464, 0.9701, 0.8962], ["H", "2i", 0.2695, 0.2245, 0.4868], ["H", "2i", 0.3373, 0.0604, 0.475], ["H", "2i", 0.3477, 0.7615, 0.0893], ["H", "2i", 0.4934, 0.5757, 0.2755], ["H", "2i", 0.4971, 0.6343, 0.3958]]}}, "measured": ["The calculation began from the structure of COD 1515296 (Jones et al., Metallomics : integrated biometal science, 2012, doi:10.1039/c2mt20113e)."], "notes_on_the_results": {"notes": ["DFT reaches this structure both by itself and after a learned potential has taken the relaxation's first steps. No distortion of lower symmetry was looked for, except any that an order of spins or orbitals brings, so the crystal may be unstable against one.", "Its volume ends 6% smaller than in the measured structure from which it began. The calculation leaves out thermal and zero-point expansion.", "Through its 4 O, Zn shares an edge with 1 N, and a corner with 1 N. Through its 3 O, N2 shares a corner with 1 Zn. Through its 3 O, N6 shares an edge with 1 Zn. That count leaves out C.", "The strongest bonds, judged by their lengths, form separate ZnC₉O₉N₆H₁₀ groups, and the shortest contact between those is O–H at 1.52 Å. Between atoms other than H it is O–O at 2.54 Å.", "No moments survive from a start with parallel spins.", "The band gap is indirect, from the zone-boundary point k = (0.5, 0.5, 0.5) to the zone-boundary point k = (0, 0.5, 0.5). The least direct gap lies at the zone-boundary point k = (0, 0.5, 0.5). Here k is in the reciprocal axes of the conventional cell."]}, "run_times": {"relaxation_and_ground_state": ["The learned potential PET-MAD, first guess at the structure, which DFT may not use (70 atoms): 40 s on 4 vCPUs (Intel Xeon).", "r²SCAN+rVV10 single point, 2 runs (70 atoms, 18 k-points, spin-polarised): 23 to 29 s each on 16 vCPUs (Intel Xeon).", "r²SCAN+rVV10 relaxation, 3 runs (70 atoms): from 40 s (12 k-points, 15 steps) to 77 s (18 k-points, 15 steps) on 16 vCPUs (Intel Xeon), summing to 2.8 min.", "r²SCAN+rVV10 single point with band energies, 2 runs (70 atoms, 18 k-points): 62 s (bands at 96 k-points) and 1.7 min (bands at 59 k-points) on 16 vCPUs (Intel Xeon).", "Together these used 1.7 vCPU-hours."]}}